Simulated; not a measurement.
{"formula": "Y6Ge3Se2S", "space_group": "C2/m", "property": "Bader charges", "method": {"name": "r²SCAN, with Bader's analysis of the density", "program": "our DFT code", "known_error": "In our tests on over 100 crystals, our DFT code's and VASP's mean charges of an element differed by 0.01 e in the median, and by about 0.3 e at most, in perchlorates, where our DFT code's match a calculation with all the electrons."}, "notes": ["A Bader charge is not an oxidation state: in a salt it's usually smaller, and in an alloy it also counts how the atoms share the space.", "Our own script averages the atoms' charges, and gives any maximum of the density on a bond between two like atoms of a non-metal or metalloid to those atoms.", "Electrons between the atoms, as in an electride, count as an atom's unless the density has a maximum there."], "structure": {"cell": {"a": 17.959, "b": 4.105, "c": 8.247, "beta": 103.57}, "sites": [["Y", "4i", 0.1632, 0, 0.0914], ["Y", "4i", 0.1673, 0, 0.5745], ["Y", "4i", 0.4965, 0, 0.7519], ["Ge", "2a", 0, 0, 0], ["Ge", "4i", 0.3328, 0, 0.6656], ["Se", "4i", 0.3338, 0, 0.1671], ["S", "2c", 0, 0, 0.5]], "relaxed_in": "r²SCAN", "starting_structure": "a calculated one from the Alexandria database"}, "values": {"mean_charges_e": {"Y": 1.77, "Ge": -2.05, "Se": -1.47, "S": -1.53}, "mean_basin_volumes_Å3": {"Y": 16.1, "Ge": 34.2, "Se": 33.0, "S": 30.5}}, "ground_state": {"method": "r²SCAN", "program": "our DFT code", "energy_above_hull_meV_per_atom": 27, "magnetic_order": "none"}, "run_times": {"this_property": ["Our DFT code, r²SCAN single point with Bader charges (12 atoms, 288 k-points): 17 s on 16 vCPUs (AMD EPYC)."]}}